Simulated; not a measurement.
{"formula": "Sr3Co4Si4", "space_group": "I-43m", "property": "plasma frequency and Fermi velocity", "method": {"name": "r²SCAN", "program": "The DFT code and BoltzTraP2 26.3.1", "known_error": "In our tests on 28 metals, its plasma frequencies missed the measured ones by 13% in the median and were mostly too high, most of all in the magnets Fe and FeSn, at 1.7 and 2.6 times the measured."}, "notes": ["BoltzTraP2 interpolated the bands from 168 irreducible k-points. The sums over the Fermi surface are at 300 K, without spin–orbit coupling. The plasma frequency is Drude's, unscreened. All electrons are taken to have one mean free path λ, which isn't calculated. Correlations that make electrons heavier are left out.", "These are the figures of the magnetic order that is given, and can change much with that order.", "The remaining notes are on the crystal's structure and ground state.", "r²SCAN puts the magnetic metals Cr, Fe and Co too low in energy beside many of their compounds, so one that has been made can seem unstable, most of all where that element is among its competing phases."], "caution": "The crystal's structure or ground state is in some doubt; see the notes after the results.", "values": {"plasma_frequency_eV": 1.81, "rms_fermi_velocity_1e5_m_per_s": 1.95, "resistivity_times_mean_free_path_1e-16_ohm_m2": 32.3}, "structure": {"cell": {"a": 7.331}, "sites": [["Sr", "6b", 0, 0.5, 0.5], ["Co", "8c", 0.1306, 0.1306, 0.1306], ["Si", "8c", 0.3156, 0.3156, 0.3156]], "relaxed_in": "r²SCAN", "starting_structure": "a calculated one from the Alexandria database"}, "ground_state": {"method": "r²SCAN", "program": "dft", "energy_above_hull_meV_per_atom": 84, "magnetic_order": "antiferromagnetic"}, "notes_on_the_results": {"notes": ["On their own k-mesh, these sums have 0.59 states per eV and atom at the Fermi level.", "The remaining notes are on the crystal's structure and ground state.", "DFT often gives a metal weak moments that the real one lacks, so this one's may not be real."]}, "run_times": {"this_property": ["r²SCAN single point with band energies, 7 runs (22 atoms, 256 k-points, spin-polarised): from 25 s (bands at 19 k-points) to 3.5 min (bands at 320 k-points) on 16 vCPUs, summing to 14 min.", "BoltzTraP2, band interpolation and Boltzmann transport, 4 runs (22 atoms, 22 bands): from 2 s (35 irreducible k-points) to 5 s (168 irreducible k-points) on 4 vCPUs, summing to 13 s.", "Together these used 3.8 vCPU-hours."]}}